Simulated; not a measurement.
{"formula": "La8Co3Pd2", "space_group": "C2/m", "property": "Bader charges", "method": {"name": "r²SCAN, with Bader's analysis of the density", "program": "our DFT code", "known_error": "In our tests on over 100 crystals, our DFT code's and VASP's mean charges of an element differed by 0.01 e in the median, and by about 0.3 e at most, in perchlorates, where our DFT code's match a calculation with all the electrons."}, "notes": ["Sites are numbered by element in the order of the structure's list, and are given only where an element's atoms differ by 0.05 e or more.", "A Bader charge is not an oxidation state: in a salt it's usually smaller, and in an alloy it also counts how the atoms share the space.", "Our own script averages the atoms' charges, and gives any maximum of the density on a bond between two like atoms of a non-metal or metalloid to those atoms.", "Electrons between the atoms, as in an electride, count as an atom's unless the density has a maximum there.", "The remaining notes are on the crystal's structure and ground state.", "r²SCAN puts the magnetic metals Cr, Fe and Co too low in energy beside many of their compounds, so one that has been made can seem unstable, most of all where that element is among its competing phases."], "values": {"mean_charges_e": {"La": 1.01, "Co": -1.57, "Pd": -1.67}, "charges_of_unlike_sites_e": {"La1": 0.98, "La2": 0.9, "La3": 1.07, "Co1": -1.43, "Co2": -1.64}, "mean_basin_volumes_Å3": {"La": 30.2, "Co": 26.2, "Pd": 35.4}}, "structure": {"cell": {"a": 13.381, "b": 8.395, "c": 6.968, "beta": 91.17}, "sites": [["La", "4i", 0.1091, 0, 0.3249], ["La", "4i", 0.3888, 0, 0.6402], ["La", "8j", 0.1193, 0.2377, 0.83], ["Co", "2a", 0, 0, 0], ["Co", "4h", 0, 0.2608, 0.5], ["Pd", "4i", 0.2608, 0, 0.9972]], "relaxed_in": "r²SCAN", "starting_structure": "a calculated one from the Alexandria database"}, "ground_state": {"method": "r²SCAN", "program": "our DFT code", "energy_above_hull_meV_per_atom": 122, "magnetic_order": "none"}, "run_times": {"this_property": ["Our DFT code, r²SCAN single point with Bader charges (13 atoms, 240 k-points): 32 s on 16 vCPUs (AMD EPYC)."]}}